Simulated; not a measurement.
{"formula": "Ba2HoSbO6", "space_group": "Fm-3m", "property": "electronic permittivity and Born charges", "method": {"name": "HSE06 perturbation theory, with the ions held, on the structure from r²SCAN", "program": "our DFT code", "known_error": "In our tests of HSE06 on 19 crystals without moments, the electronic permittivity was typically 2% from the measured one, and at worst 35% too low, but no tested crystal had 4f in the core."}, "notes": ["The indices and the reflectance, at normal incidence, hold well below the gap and above the vibrations, and the polarisability is by Clausius and Mossotti's relation.", "Tensors have x along a and y in the plane of a and b, and a Born tensor is that of the atom at its site's listed position, with a row for each direction of the field.", "The structure's stability wasn't tested in HSE06.", "The values leave out spin–orbit coupling.", "The remaining notes are on the crystal's structure and ground state.", "Ho is calculated as trivalent, with its 4f electrons held in the core, so their moment and levels are left out. Its PAW file is pslibrary's, regenerated with an added f projector that was set by agreement with VASP.", "The gap in r²SCAN is usually too narrow, but the 4f levels that are left out, above all Pr's and Tb's, can really lie inside a wide gap, and make the real one narrower still.", "The ground state's values with spin–orbit coupling are our DFT code's without it, plus the changes that VASP finds in r²SCAN, since our DFT code can't add it with our PAW files that hold 4f electrons in the core."], "values": {"electronic_permittivity": 3.82, "refractive_index": 1.95, "principal_refractive_indices": [1.954, 1.954, 1.954], "birefringence": 0.0, "reflectance_below_the_gap": 0.104, "electronic_polarisability_Å3_per_formula_unit": 17.2, "electronic_permittivity_tensor": [[3.82, 0, 0], [0, 3.82, 0], [0, 0, 3.82]], "born_charges_e": [{"site": "Ba", "mean": 2.73}, {"site": "Ho", "mean": 4.23}, {"site": "Sb", "mean": 4.92}, {"site": "O", "mean": -2.44, "tensor": [[-3.37, 0, 0], [0, -1.97, 0], [0, 0, -1.97]]}]}, "structure": {"cell": {"a": 8.412}, "sites": [["Ba", "8c", 0.25, 0.25, 0.25], ["Ho", "4a", 0, 0, 0], ["Sb", "4b", 0.5, 0.5, 0.5], ["O", "24e", 0.2632, 0, 0]], "relaxed_in": "r²SCAN", "starting_structure": "a calculated one from the Materials Project"}, "ground_state": {"method": "r²SCAN", "program": "our DFT code", "energy_above_hull_meV_per_atom": 0, "magnetic_order_without_4f_moments": "none"}, "run_times": {"this_property": ["Our DFT code, HSE06 single point (10 atoms, 16 k-points): 18 s on 16 vCPUs (Intel Xeon).", "Our DFT code, HSE06 DFPT permittivity and Born charges with their ground state (10 atoms, 16 k-points, 32-point k-mesh for the field's response in a reduced basis, 256-point k-mesh for the sum of the electric susceptibility, 2×2×2 k-mesh for the exact exchange in that response): 5.0 min on 16 vCPUs (Intel Xeon).", "Together these used 85 vCPU-minutes."]}}